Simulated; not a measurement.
{"fragment": "P", "formula": "P", "face": "β-Mo₂N(001)", "about": "Part of a network of reactions for the thermal atomic layer deposition of Mo2N on itself. The slab was cut from the crystal at rev-vdW-DF2's lattice (a = 4.244, c = 7.987 Å), and is 10.3 Å thick, with its lowest 67% of atoms held and Mo and N outermost. In rev-vdW-DF2 it had the lowest surface energy of 12 endings with the film's own formula, of 8 low-index faces that aren't polar, each in its smallest cell. In rev-vdW-DF2's tests of this slab with Cl, CO and an adatom, a finer k-mesh than the energies' moved an energy of adsorption by up to 0.03 eV (1.3%), a wider cell (where the site was the same) by 0.01 eV (0.4%), and more held layers by 0.01 eV (0.6%), where the percentages are of those energies' mean size. In rev-vdW-DF2 3.5% of the bulk crystal's phonon modes are imaginary, down to 125i cm⁻¹, so it may distort, though this slab didn't. By that functional's static energies this ending would take up more N wherever the film is stable, so a lone fragment here binds to a face that would probably be partly covered. Vibrations are taken on a rigid slab, so by the reduced mass the stretch of a bond to one of its N, other than H's, can be a quarter or more too low. The film is taken to be this form of the crystal, though it may grow in another, or be amorphous.", "method": "Plane-wave PAW DFT. rev-vdW-DF2 made the structures and vibrations, from starts that learned potentials proposed, and r²SCAN+rVV10, optB88-vdW and RPBE are single points on those structures. optB88-vdW is close kin to rev-vdW-DF2, so their agreement shows little, and RPBE has no dispersion, so it binds large fragments too weakly. A star marks what is adsorbed. Each fragment is alone in its cell on a clean face, where a film that grows is crowded and rough. Energies are electronic, with no zero-point energy unless they say so. The slab is Mo72N36, with its lowest 72 atoms held, in a cell of 1.08 nm² by 25 Å, with a dipole correction. Its k-mesh is 2×2 shifted for structures and 3×3 shifted for energies, which are extrapolated from a Gaussian smearing of 0.2 eV. Each energy had a search for lower electronic states. rev-vdW-DF2's also tested for a magnet, and the other methods have spin only where it found one. Free molecules and solids were relaxed in rev-vdW-DF2 too, in cells and meshes of their own, and each method has one cutoff for them and the slab. Atoms count as bonded within 1.22 times the sum of their covalent radii plus 0.1 Å, and hollows of different stacking aren't told apart. Wavenumbers are with the slab held still, so by the reduced mass the stretch of a bond to one of its atoms is too low, by up to about half where that atom is much the lighter.", "search": "The learned potential PET-MAD relaxed 32 starts, which were made by docking it at random sites. Another learned potential relaxed 48 more starts. DFT relaxed 2 of the proposed structures.", "known_errors": ["Against 9 binding energies of H, O and small molecules on Ru, Rh and Ir, derived from measurements, the mean absolute error was 0.33 eV (29% of the mean size) in rev-vdW-DF2, 0.49 (43%) in r²SCAN+rVV10, 0.33 (29%) in optB88-vdW and 0.29 (25%) in RPBE. In rev-vdW-DF2, all of them were too strong. RPBE's error is mostly that of NH₃ and two alkanes, which it binds too weakly or not at all. In rev-vdW-DF2, 7 differences between them of over 0.2 eV (0.61 on average) were 25% off, and 100% had the right sign. So rev-vdW-DF2 missed our pass mark (0.2 eV and 25%, with differences under 50% off and 85% right in sign). Trends between faces are barely tested. No measured case had a halogen, a precursor or a large ligand, or was on Mo or a compound.", "No measured case had B, Si, P, a bare cluster or a C–C scission, and the error in an energy of formation grows with each atom.", "A random 75 early fragments were searched again, about three times as hard and from another seed. In rev-vdW-DF2 that found a state over 0.1 eV lower (3% of a mean formation energy) in 6 of them, by at most 0.8 eV. The larger ones among them had had about 50 to 65 starts on PET-MAD, where later ones have 112."], "formation_energy_eV": {"reaction": "PH3(g) → P* + 1.5 H2(g)", "rev-vdW-DF2": -2.51, "r²SCAN+rVV10": -2.6, "optB88-vdW": -2.43, "RPBE": -2.02, "range": "0.58 eV, 24% of their mean size (0.17 eV without RPBE)", "signs": "agree"}, "in_rev-vdW-DF2": {"bonded": "P to 4 Mo", "bonds_to_the_slab_Å": {"P1–Mo(s)": [2.5, 2.5, 2.52, 2.52]}, "bader_charge_e": -0.74, "work_function_eV": {"clean": 4.15, "with_it": 4.43}, "d_band_centre_of_the_bonded_atoms_when_clean_eV": -0.3, "largest_move_of_a_slab_atom_Å": 0.11, "wavenumbers_cm-1": "209 262 270", "poses_and_their_eV_above_it_on_the_structures_mesh": [["P to 4 Mo", 0.0], ["P to 2 Mo and 1 N", 2.05]], "structure_Å": "P1 0.00 0.00 1.21; Mo(s) -1.44 -1.43 -0.28; Mo(s) 1.44 1.43 -0.28; Mo(s) -1.44 1.44 -0.24; Mo(s) 1.43 -1.44 -0.24"}, "run_times": ["a search for a fragment's poses with the learned potential PET-MAD (109 atoms): 88 s on 16 vCPUs (AMD EPYC).", "relaxations with a learned potential, and not DFT (109 atoms): 3 s on one shared H100.", "rev-vdW-DF2 relaxation of a slab, 3 runs (108 to 109 atoms): 56 to 86 s each on 16 vCPUs (AMD EPYC, Intel Xeon).", "rev-vdW-DF2 single point on a slab, with a search for lower electronic states, 3 runs (108 to 109 atoms): 35 to 902 s each on 16 vCPUs (AMD EPYC, Intel Xeon).", "r²SCAN+rVV10 single point on a slab, with a search for lower electronic states, 2 runs (108 to 109 atoms): 254 to 332 s each on 16 vCPUs (AMD EPYC, Intel Xeon).", "optB88-vdW single point on a slab, with a search for lower electronic states, 2 runs (108 to 109 atoms): 148 to 247 s each on 16 vCPUs (Intel Xeon).", "RPBE single point on a slab, with a search for lower electronic states, 2 runs (108 to 109 atoms): 92 to 180 s each on 16 vCPUs (Intel Xeon).", "rev-vdW-DF2 force constants of an adsorbate by finite differences in the DFT code (109 atoms): 142 s on 16 vCPUs (Intel Xeon)."]}